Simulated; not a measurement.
{"formula": "TiNbF6", "space_group": "I4/mmm", "property": "band gap", "method": {"name": "HSE06, without phonons or spin–orbit coupling", "program": "dft", "known_error": "In our tests on 44 magnetic insulators of 3d metals, HSE06 missed the measured gap, mostly an edge of absorption, by 0.7 eV on average, and was usually too wide."}, "notes": ["The least direct gap is taken within one spin.", "HSE06 can hold up moments and open a false gap in a compound that is really a metal, as many with one d electron or a mixed valence are.", "An atomic sphere holds only a third to three quarters of a 4d or 5d ion's spin.", "Coordinates of k are in the reciprocal axes of the conventional cell.", "The remaining notes are on the crystal's structure and ground state.", "r²SCAN+U can choose the wrong magnetic order, or give one to a crystal that really has none.", "With a U, an order of the d orbitals can distort a crystal far more than it really does."], "values": {"band_gap_eV": 2.06, "gap_type": "indirect", "valence_top_at": "zone-boundary point k = (0.5, 0.5, 0)", "conduction_bottom_at": "zone-boundary point k = (0.5, 0, 0.5)", "least_direct_gap_eV": 2.14, "least_direct_gap_at": "zone-boundary point k = (0.5, 0, 0.5)", "sizes_of_the_largest_moments_within_atomic_spheres_μB": {"Nb": 0.98, "Ti": 0.76}}, "structure": {"cell": {"a": 5.728, "c": 8.09}, "sites": [["Ti", "2a", 0, 0, 0], ["Nb", "2b", 0, 0, 0.5], ["F", "4e", 0, 0, 0.2381], ["F", "8h", 0.2489, 0.2489, 0]], "relaxed_in": "r²SCAN+U (U = 1.4 eV on Ti)", "starting_structure": "a calculated one from the Open Quantum Materials Database"}, "ground_state": {"method": "r²SCAN+U", "program": "dft", "energy_above_hull_meV_per_atom": 70, "band_gap_eV": 0.8, "magnetic_order": "ferromagnetic"}, "notes_on_the_results": {"notes": ["Both edges belong to the majority spin.", "The remaining notes are on the crystal's structure and ground state.", "The crystal's structure is within 0.1 Å of space group Fm-3m.", "The crystal's relaxation began in space group Fm-3m with 8 atoms in the primitive cell, and didn't keep that symmetry."]}, "run_times": {"this_property": ["HSE06 single point with band energies (8 atoms, 75 k-points, bands at 7 k-points, spin-polarised): 15 s on 16 vCPUs (AMD EPYC)."]}}